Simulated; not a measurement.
{"formula": "Hf2Pd2GaBi", "space_group": "I-42d", "property": "electronic permittivity and Born charges", "method": {"name": "HSE06 perturbation theory, with the ions held, on the structure from r²SCAN", "program": "dft", "known_error": "In our tests of HSE06 on 19 crystals without moments, the electronic permittivity was typically 2% from the measured one, and at worst 35% too low."}, "notes": ["The structure's stability wasn't tested in HSE06.", "The values leave out spin–orbit coupling.", "The remaining notes are on the crystal's structure and ground state.", "Without spin–orbit coupling, the gap in r²SCAN of a compound of Pb, Bi or Po can be far wider than the real one, as it is in PbTe and Bi₂Te₃."], "caution": "Some of these results are doubtful; see the notes after them.", "structure": {"cell": {"a": 6.305, "c": 12.529}, "sites": [["Hf", "8c", 0, 0, 0.2428], ["Pd", "8d", 0.2382, 0.25, 0.125], ["Ga", "4a", 0, 0, 0], ["Bi", "4b", 0, 0, 0.5]], "relaxed_in": "r²SCAN", "starting_structure": "a calculated one from the Open Quantum Materials Database"}, "values": {"electronic_permittivity": null, "refractive_index": null, "principal_refractive_indices": null, "birefringence": null, "reflectance_below_the_gap": null, "electronic_polarisability_Å3_per_formula_unit": null, "electronic_permittivity_tensor": null, "born_charges_e": null}, "ground_state": {"method": "r²SCAN", "program": "dft", "energy_above_hull_meV_per_atom": 11, "magnetic_order": "none"}, "notes_on_the_results": {"notes": ["The numbers that follow are only as calculated, and are too unsure to count as results. The response to a field didn't converge with the k-points of our usual mesh, and no finer one was run.", "Electronic permittivity ε∞, with the ions held: 17.10 in the plane of a and b and 17.19 along c, with a mean of 17.13. Well below the gap and above the vibrations, the mean gives a refractive index of 4.139, and the birefringence is 0.011, with the higher index for a field along c.", "Born charges in e, as means over directions: Hf +2.82 (principal values +2.36, +2.84 and +3.27), Pd −3.38 (principal values −3.99, −3.36 and −2.78), Ga +0.73, Bi +0.38.", "Where the gap without exact exchange is narrow or closed, as it is here, HSE06's electronic permittivity can be far off."]}, "run_times": {"this_property": ["HSE06 single point (12 atoms, 32 k-points): 53 s on 16 vCPUs (Intel Xeon).", "HSE06 DFPT permittivity and Born charges with their ground state (12 atoms, 32 k-points): 51 min on 16 vCPUs (Intel Xeon).", "Together these used 14 vCPU-hours."]}}